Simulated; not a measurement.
{"title": "GeH₄(g) → GeH₃* + H*, at the two atoms of one dimer (bare Ge and bare Ge) on Ge(001)-2×1, strained by +1.5% in its plane", "sort": "dissociative adsorption", "process": "epitaxy on Ge from the vapour, or its doping, pretreatment or contamination", "equation": "GeH₄(g) → GeH₃* + H*", "surface": "Ge(001)-2×1, strained by +1.5% in its plane: rows of dimers, eight to a cell. It is clean. The site is the two atoms of one dimer (Ge and Ge), which are bare. In the equation, * marks a group on the surface.", "molecules": ["germane"], "series": [{"series": "dissociative adsorption, as the strain changes (reaction: GeH₄(g) → GeH₃* + H*; crystal: Ge; face: (001)-2×1; cover of the other sites: none; at the two atoms of one dimer (bare Ge and bare Ge))", "what_changes": "the strain", "here": "strained by +1.5% in its plane"}, {"series": "dissociative adsorption, as the crystal changes (reaction: GeH₄(g) → GeH₃* + H*; face: (001)-2×1; cover of the other sites: none; site: the two atoms of one dimer; strain: strained by +1.5% in its plane)", "what_changes": "the crystal", "here": "Ge, at the two atoms of one dimer (bare Ge and bare Ge)"}, {"series": "dissociative adsorption, as the reaction changes (crystal: Ge; face: (001)-2×1; cover of the other sites: none; strain: strained by +1.5% in its plane; at the two atoms of one dimer (bare Ge and bare Ge))", "what_changes": "the reaction", "here": "GeH₄(g) → GeH₃* + H*"}], "method": {"slab": "The slab has 7 atomic layers, and was built, before its strain, at the bulk's r²SCAN+rVV10 lattice constants. Its lowest two layers are held, as is the underside's ending of H. The top's reconstruction and cover were chosen, and weren't tested against others. For this record DFT relaxed all but the 64 held atoms of the slab's 144 (Ge₁₁₂H₃₂), in a periodic cell of 16.24 by 16.24 Å at 90° (2.64 nm²) that is 25 Å high.", "dft": "Plane-wave PAW DFT in our DFT code, with a cutoff of 510 eV (around which the plane waves fade out), the single k-point (0.25, 0.25), Gaussian smearing of 0.02 eV and a dipole correction. Each gas is one molecule in a box, at the same cutoff. Structures were converged on r²SCAN+rVV10's own forces, to 0.03 eV/Å unless a doubt says otherwise, by our optimiser, in which a learned potential only chooses the next point. Each energy is then a single point with a search for lower electronic states, magnetic ones included. The values in HSE06-D3(BJ), rev-vdW-DF2 and RPBE are such single points on r²SCAN+rVV10's structures, and not those methods' own minima or saddles. RPBE has no dispersion term, so can put a state that dispersion binds, as it does a large adsorbed molecule, far too high. The values on a finer k-mesh are single points on the same structures. VASP 6.6.1 repeated r²SCAN+rVV10's single points, with its own PAW datasets and a cutoff of 600 eV.", "search": "Paths were searched with the potential PET-MAD (PET-MAD-S 1.6, learned from r²SCAN without spin), with D3(BJ) added. From 2 choices of reacting atoms it relaxed 198 poses with the bonds half made, tried to climb from 14 of them to saddles, and drove the bonds from 20 other starts, and found 12 paths, repeats included. Some of those tries were on this slab with its other bare atoms of group IV capped by H, since the potential can let them catch the fragments. A saddle from there was only a first guess on the bare slab. One of the lowest paths was then tried in DFT. Each saddle has a negative curvature in DFT, and was followed down on both sides. A lower path, or another reaction altogether, may exist. Any barrier between the gas and the path's start wasn't searched for in DFT.", "zero_point_terms": "They are harmonic, from the vibrations of 11 atoms at and around the reacting bonds, with all the others held. Each is for r²SCAN+rVV10's own states, and needn't suit a method whose value is between others.", "warnings": "The optimiser's points go through the program's interface for dynamics, which can warn of a trajectory's energy whenever the search jumps to an unrelated structure. A real change of electronic state at a given structure shows against its single point, and is then listed as a doubt."}, "known_errors": ["This sort of step missed our check against measurements. Against 3 measured activation energies of hydrides' and HCl's sticking on Si(001) and Ge(001), with zero-point terms added and the lowest of our mechanisms for each, r²SCAN+rVV10 was off by 0.33 eV on average (98% of their mean size), and too low in each. On the same structures the error was 0.26 eV (77%) in HSE06-D3(BJ), 0.21 eV (62%) in rev-vdW-DF2, 0.19 eV (57%) in RPBE. An apparent activation energy of sticking is only a rough measure of the saddle's energy from the gas.", "In 94 random steps of this kind, a second search with two to four times the tries found a path more than 0.1 eV lower, or one with no barrier, in 6, where barriers averaged 1.0 eV. Six slower ones hadn't ended, and neither search can find a mechanism that wasn't among its routes.", "On our structures, mostly of non-metals, VASP's single points repeated 133 of r²SCAN+rVV10's barriers to 0.008 eV on average (1% of their mean size), and 159 reaction energies to 0.012 eV (1%). A finer k-mesh moved such values by under 0.01 eV on average (under 1%), and by 0.17 eV at most.", "Energies are electronic ones, extrapolated to no smearing, with no zero-point, thermal or entropy terms and no spin–orbit coupling. They hold for this slab and coverage, and the slab's size wasn't varied for this case."], "reacting_bonds": {"site_and_mechanism": "GeH₃ goes to a surface Ge atom and H to the other", "bonds_to_form": ["Ge145–Ge12", "H146–Ge11"], "bonds_to_break": ["Ge145–H146"]}, "outcome": "One saddle was found on the path.", "values": [{"quantity": "barrier", "definition": "The energy of the saddle less that of the adsorbed complex. The path itself starts 0.05 eV above the latter, and no barrier between those two was calculated.", "eV": {"r²SCAN+rVV10": 0.58, "HSE06-D3(BJ)": 0.68, "rev-vdW-DF2": 0.63, "RPBE": 0.51, "r²SCAN+rVV10 on a finer k-mesh": 0.58, "r²SCAN+rVV10 in VASP": 0.57}, "agreement": "The slab's 3 methods with dispersion span 0.10 eV, or 17% of r²SCAN+rVV10's value.", "zero_point_term_to_add_eV": {"r²SCAN+rVV10": -0.05}}, {"quantity": "saddle's energy from the gas", "definition": "The energy of the saddle less that of the reactants apart. It's negative where the saddle lies below the gas's level.", "eV": {"r²SCAN+rVV10": 0.18, "HSE06-D3(BJ)": 0.18, "rev-vdW-DF2": 0.32, "RPBE": 0.69, "r²SCAN+rVV10 on a finer k-mesh": 0.18, "r²SCAN+rVV10 in VASP": 0.16}, "agreement": "The slab's 3 methods with dispersion agree on the sign, and span 0.14 eV, or 78% of r²SCAN+rVV10's value. RPBE, without dispersion, has the same sign as r²SCAN+rVV10.", "zero_point_term_to_add_eV": {"r²SCAN+rVV10": -0.03}}, {"quantity": "reverse barrier", "definition": "The energy of the saddle less that of the path's end.", "eV": {"r²SCAN+rVV10": 1.86, "HSE06-D3(BJ)": 1.92, "rev-vdW-DF2": 1.63, "RPBE": 1.66, "r²SCAN+rVV10 on a finer k-mesh": 1.86, "r²SCAN+rVV10 in VASP": 1.86}, "agreement": "The slab's 3 methods with dispersion span 0.29 eV, or 16% of r²SCAN+rVV10's value.", "zero_point_term_to_add_eV": {"r²SCAN+rVV10": -0.07}}, {"quantity": "largest rise", "definition": "Each method's own largest rise from one state to a later one, between the reactants and the products, among the states that it calculated. In r²SCAN+rVV10 it's from the adsorbed complex to the saddle.", "eV": {"r²SCAN+rVV10": 0.58, "HSE06-D3(BJ)": 0.68, "rev-vdW-DF2": 0.63, "RPBE": 0.69, "r²SCAN+rVV10 on a finer k-mesh": 0.58, "r²SCAN+rVV10 in VASP": 0.57}, "agreement": "The slab's 3 methods with dispersion span 0.10 eV, or 17% of r²SCAN+rVV10's value.", "zero_point_term_to_add_eV": {"r²SCAN+rVV10": -0.05}}, {"quantity": "adsorption energy", "definition": "The energy of the adsorbed complex less that of the reactants apart. It's negative where the gas binds, before it reacts. Only places near the reacting sites were searched.", "eV": {"r²SCAN+rVV10": -0.4, "HSE06-D3(BJ)": -0.5, "rev-vdW-DF2": -0.31, "RPBE": 0.17, "r²SCAN+rVV10 on a finer k-mesh": -0.4, "r²SCAN+rVV10 in VASP": -0.41}, "agreement": "The slab's 3 methods with dispersion agree on the sign, and span 0.19 eV, or 48% of r²SCAN+rVV10's value. RPBE, without dispersion, has the opposite sign to r²SCAN+rVV10.", "zero_point_term_to_add_eV": {"r²SCAN+rVV10": 0.02}}, {"quantity": "reaction energy", "definition": "The energy of the path's end less that of the reactants apart. It's negative where the step releases energy. The product is the minimum in which this path ends, and may not be the lowest.", "eV": {"r²SCAN+rVV10": -1.69, "HSE06-D3(BJ)": -1.74, "rev-vdW-DF2": -1.31, "RPBE": -0.97, "r²SCAN+rVV10 on a finer k-mesh": -1.69, "r²SCAN+rVV10 in VASP": -1.7}, "agreement": "The slab's 3 methods with dispersion agree on the sign, and span 0.43 eV, or 25% of r²SCAN+rVV10's value. RPBE, without dispersion, has the same sign as r²SCAN+rVV10.", "zero_point_term_to_add_eV": {"r²SCAN+rVV10": 0.03}}], "rate_constants": {"about": "log₁₀ of rates in s⁻¹ over one saddle at one site, by harmonic transition-state theory. Each takes its method's energies, and r²SCAN+rVV10's quantum vibrations of the atoms that the zero-point terms cover, with those under 50 cm⁻¹ raised to that. The spread is that of the methods with dispersion. It isn't the whole error, since tunnelling, other paths, anharmonic motion and the other atoms' entropy are left out. None is given where a barrier is too low for the theory, or from a molecule that the method binds by under 3kT. They haven't been checked against measurements, and aren't rates of growth or etching.", "tables": [{"of": "From the gas over the saddle. It's for a free site and an ideal gas at 1 Torr, and holds while adsorbed molecules mostly desorb again. None is given where they would mostly fill the site.", "rates": [{"celsius": 300, "log10_per_second": {"r²SCAN+rVV10": 1.2, "HSE06-D3(BJ)": 1.1, "rev-vdW-DF2": -0.1, "RPBE": -3.3}, "spread_in_decades": 1.3}, {"celsius": 400, "log10_per_second": {"r²SCAN+rVV10": 1.4, "HSE06-D3(BJ)": 1.4, "rev-vdW-DF2": 0.4, "RPBE": -2.4}, "spread_in_decades": 1.0}, {"celsius": 500, "log10_per_second": {"r²SCAN+rVV10": 1.7, "HSE06-D3(BJ)": 1.6, "rev-vdW-DF2": 0.7, "RPBE": -1.7}, "spread_in_decades": 1.0}]}, {"of": "From the adsorbed complex over the saddle. The molecule can desorb instead, so this doesn't rank gases by how readily they react.", "rates": [{"celsius": 300, "log10_per_second": {"r²SCAN+rVV10": 7.5, "HSE06-D3(BJ)": 6.6, "rev-vdW-DF2": 7.0, "RPBE": null}, "spread_in_decades": 0.9}, {"celsius": 400, "log10_per_second": {"r²SCAN+rVV10": 8.2, "HSE06-D3(BJ)": 7.5, "rev-vdW-DF2": 7.8, "RPBE": null}, "spread_in_decades": 0.7}, {"celsius": 500, "log10_per_second": {"r²SCAN+rVV10": 8.7, "HSE06-D3(BJ)": 8.1, "rev-vdW-DF2": 8.4, "RPBE": null}, "spread_in_decades": 0.6}]}, {"of": "Backwards from the path's end over the saddle.", "rates": [{"celsius": 300, "log10_per_second": {"r²SCAN+rVV10": -2.9, "HSE06-D3(BJ)": -3.4, "rev-vdW-DF2": -0.9, "RPBE": -1.1}, "spread_in_decades": 2.5}, {"celsius": 400, "log10_per_second": {"r²SCAN+rVV10": -0.5, "HSE06-D3(BJ)": -0.9, "rev-vdW-DF2": 1.2, "RPBE": 1.0}, "spread_in_decades": 2.1}, {"celsius": 500, "log10_per_second": {"r²SCAN+rVV10": 1.2, "HSE06-D3(BJ)": 0.9, "rev-vdW-DF2": 2.7, "RPBE": 2.6}, "spread_in_decades": 1.8}]}]}, "notes": ["HSE06-D3(BJ)'s values are less sure, since the program warned of the adsorbed complex (dispersion reference change)."], "states": {"about": "All of these are r²SCAN+rVV10's, unless a key names another method. An atom's number is its place in the cell, and a bonded neighbour is any atom within about 1.3 times the sum of the covalent radii, which at a saddle can be a mere contact. Energies count from the surface before the step, with any arriving gas far away. An imaginary wavenumber is from DFT's curvature along a direction that the optimiser's model gave, so its size is a lower limit. Stiff vibrations are the harmonic ones above 1300 cm⁻¹, of the atoms around the reacting bonds alone. Bader's charges are left out where their basins were doubtful, and on a slab with covalent bonds between like atoms, where their signs can mislead. Löwdin's are on another scale, and are too positive by the electrons that their orbitals miss, as their mean shows. A slab's gap and edges are those of the whole thin slab at its k-points, surface states and underside included, so they aren't the material's own. Those points omit Γ, so they can overstate even the slab's gap, and serve only to compare states. Where a molecule has no bound empty level, its LUMO is a state of its box. The dipole is the whole cell's, and is positive where its positive end is on top.", "in_order": [{"state": "the surface before the step", "is": "a minimum", "bonded_neighbours_Å": {"Ge11": "Ge23 2.46, Ge27 2.46, Ge12 2.54", "Ge12": "Ge11 2.54, Ge24 2.54, Ge28 2.54"}, "loewdin_charges_e": {"Ge11": 0.2, "Ge12": -0.09, "mean of all atoms": 0.03}, "gap_eV": {"r²SCAN+rVV10": 0.62, "HSE06-D3(BJ)": 0.96}, "band_edges_from_the_vacuum_eV": {"r²SCAN+rVV10": {"highest_filled": -5.13, "lowest_empty": -4.51}, "HSE06-D3(BJ)": {"highest_filled": -5.22, "lowest_empty": -4.25}}, "dipole_e_Å": -0.1}, {"state": "the arriving gas", "is": "a molecule of GeH₄", "lengths_Å": {"Ge145–H146": 1.52}, "stiff_vibrations_per_cm": [2165, 2175, 2176, 2176], "bonded_neighbours_Å": {"Ge145": "H146 1.52, H149 1.52, H148 1.52, H147 1.52", "H146": "Ge145 1.52"}, "loewdin_charges_e": {"Ge145": 0.39, "H146": -0.04, "mean of all atoms": 0.04}, "homo_lumo_gap_eV": {"r²SCAN+rVV10": 8.5, "HSE06-D3(BJ)": 8.66}}, {"state": "the adsorbed complex", "is": "a minimum off the path, the lowest that was found with the gas whole, which may lie at another site", "energy_eV": -0.4, "lengths_Å": {"Ge145–H146": 1.52, "H149–Ge11": 1.98, "Ge145–Ge11": 3.2}, "stiff_vibrations_per_cm": [1770, 2156, 2187, 2196], "bonded_neighbours_Å": {"Ge11": "Ge27 2.48, Ge23 2.48, Ge12 2.58", "Ge145": "H147 1.52, H148 1.52, H146 1.52, H149 1.59", "H146": "Ge145 1.52", "H149": "Ge145 1.59"}, "loewdin_charges_e": {"Ge11": 0.17, "Ge145": 0.47, "H146": -0.01, "H149": -0.05, "mean of all atoms": 0.03}, "gap_eV": {"r²SCAN+rVV10": 0.64, "HSE06-D3(BJ)": 0.98}, "dipole_e_Å": 0.14}, {"state": "the path's start", "is": "a minimum", "energy_eV": -0.35, "lengths_Å": {"Ge145–Ge12": 3.88, "H146–Ge11": 1.95, "Ge145–H146": 1.58}}, {"state": "the saddle", "is": "a saddle", "energy_eV": 0.18, "lengths_Å": {"Ge145–Ge12": 2.9, "H146–Ge11": 1.7, "Ge145–H146": 1.81}, "angles_deg": {"H146–Ge145–Ge12": 71, "Ge145–H146–Ge11": 134}, "imaginary_wavenumber_per_cm": 288, "stiff_vibrations_per_cm": [1443, 2067, 2117, 2157], "bonded_neighbours_Å": {"Ge11": "H146 1.70, Ge27 2.47, Ge23 2.47, Ge12 2.53", "Ge12": "Ge28 2.51, Ge24 2.51, Ge11 2.53, Ge145 2.90", "Ge145": "H148 1.52, H149 1.52, H147 1.54, H146 1.81, Ge12 2.90", "H146": "Ge11 1.70, Ge145 1.81"}, "loewdin_charges_e": {"Ge11": 0.12, "Ge12": -0.1, "Ge145": 0.43, "H146": -0.05, "mean of all atoms": 0.03}, "gap_eV": {"r²SCAN+rVV10": 0.67, "HSE06-D3(BJ)": 1.01}, "dipole_e_Å": 0.08}, {"state": "the path's end", "is": "a minimum", "energy_eV": -1.69, "lengths_Å": {"Ge145–Ge12": 2.42, "H146–Ge11": 1.54, "Ge145–H146": 3.98}, "stiff_vibrations_per_cm": [2034, 2110, 2128, 2135], "bonded_neighbours_Å": {"Ge11": "H146 1.54, Ge23 2.48, Ge27 2.48, Ge12 2.51", "Ge12": "Ge145 2.42, Ge28 2.48, Ge24 2.48, Ge11 2.51", "Ge145": "H147 1.53, H148 1.53, H149 1.53, Ge12 2.42", "H146": "Ge11 1.54"}, "loewdin_charges_e": {"Ge11": 0.08, "Ge12": 0.03, "Ge145": 0.29, "H146": -0.02, "mean of all atoms": 0.03}, "gap_eV": {"r²SCAN+rVV10": 0.65, "HSE06-D3(BJ)": 0.99}, "dipole_e_Å": -0.06}]}, "structures": {"about": "Positions in Å of the reacting groups and the atoms that hold them, with the vacuum along +z. The slab is periodic in its plane, so two bonded atoms may be printed a cell apart. The minima and saddles are r²SCAN+rVV10's.", "the path's start": "Ge11 9.06 8.12 14.89; Ge12 11.52 8.12 15.65; Ge23 8.23 5.96 14.01; Ge24 12.07 6.22 14.04; Ge27 8.23 10.28 14.02; Ge28 12.07 10.02 14.04; Ge145 8.53 8.17 18.12; H146 8.11 8.10 16.59; H147 7.21 8.18 18.87; H148 9.36 6.93 18.39; H149 9.32 9.45 18.29", "the saddle": "Ge11 8.93 8.12 14.96; Ge12 11.42 8.12 15.45; Ge23 8.21 5.95 14.01; Ge24 12.09 6.17 14.02; Ge27 8.21 10.29 14.01; Ge28 12.09 10.08 14.02; Ge145 10.04 8.01 17.99; H146 8.82 8.12 16.65; H147 8.75 8.03 18.83; H148 10.68 6.64 18.18; H149 10.87 9.20 18.43", "the path's end": "Ge11 8.83 8.12 15.18; Ge12 11.33 8.12 15.23; Ge23 8.25 6.00 14.04; Ge24 12.07 6.12 13.97; Ge27 8.25 10.24 14.04; Ge28 12.06 10.12 13.97; Ge145 12.30 8.14 17.44; H146 8.40 8.12 16.66; H147 11.75 9.33 18.24; H148 11.98 6.85 18.18; H149 13.82 8.28 17.33"}, "run_times": ["relaxations with the learned potential PET-MAD and D3(BJ) (144 atoms): 37 s on 8 vCPUs (AMD EPYC).", "r²SCAN+rVV10 relaxation in our DFT code, with the learned potential PET-MAD choosing the steps, 4 runs (144 to 149 atoms): 68 to 407 s each on 16 vCPUs (AMD EPYC).", "r²SCAN+rVV10 single point in our DFT code, with a search for lower electronic states, 7 runs (144 to 149 atoms): 164 to 469 s each on 16 vCPUs (AMD EPYC).", "search for the step's paths with the learned potential PET-MAD and D3(BJ), 2 runs (149 to 163 atoms): 1,913 to 2,013 s each on 16 vCPUs (AMD EPYC, Intel Xeon).", "r²SCAN+rVV10 relaxation of a molecule in our DFT code, with the learned potential PET-MAD choosing the steps (5 atoms): 18 s on 8 vCPUs (AMD EPYC).", "r²SCAN+rVV10 single point of a molecule in our DFT code, with a search for lower electronic states, 2 runs (5 atoms): 19 to 27 s each on 8 vCPUs (AMD EPYC).", "r²SCAN+rVV10 search for saddles and their ends in our DFT code, with the learned potential PET-MAD choosing the steps (149 atoms): 2,120 s on 16 vCPUs (Intel Xeon).", "rev-vdW-DF2 single point of a molecule in our DFT code, with a search for lower electronic states (5 atoms): 11 s on 8 vCPUs (AMD EPYC).", "RPBE single point of a molecule in our DFT code, with a search for lower electronic states (5 atoms): 6 s on 8 vCPUs (AMD EPYC).", "HSE06-D3(BJ) single point of a molecule in our DFT code, with a search for lower electronic states (5 atoms): 16 s on 8 vCPUs (AMD EPYC).", "rev-vdW-DF2 single point in our DFT code, with a search for lower electronic states (144 atoms): 136 s on 16 vCPUs (AMD EPYC).", "RPBE single point in our DFT code, with a search for lower electronic states (144 atoms): 146 s on 16 vCPUs (AMD EPYC).", "HSE06-D3(BJ) single point in our DFT code, with a search for lower electronic states (144 atoms): 35 s on one H200.", "r²SCAN+rVV10 single point in our DFT code, with a search for lower electronic states (144 atoms): 461 s on 60 vCPUs (AMD EPYC).", "rev-vdW-DF2 single points on 3 structures in our DFT code, with a search for lower electronic states (149 atoms): 499 s on 16 vCPUs (AMD EPYC).", "RPBE single points on 3 structures in our DFT code, with a search for lower electronic states (149 atoms): 617 s on 16 vCPUs (AMD EPYC).", "HSE06-D3(BJ) single points on 3 structures in our DFT code, with a search for lower electronic states (149 atoms): 100 s on one H200.", "r²SCAN+rVV10 single points on 3 structures in our DFT code, with a search for lower electronic states (149 atoms): 1,197 s on 60 vCPUs (AMD EPYC).", "r²SCAN+rVV10 force constants by finite differences in our DFT code, 4 runs (144 to 149 atoms): 790 to 2,019 s each on 16 vCPUs (AMD EPYC).", "r²SCAN+rVV10 force constants by finite differences in our DFT code (5 atoms): 53 s on 8 vCPUs (AMD EPYC)."]}